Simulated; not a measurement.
{"formula": "Y2Ni3AuSn4", "space_group": "P-4m2", "property": "Mössbauer parameters", "of": {"nucleus": "197Au"}, "method": {"name": "r²SCAN", "program": "dft", "known_error": "Those of linear gold(I) were 11 to 38% too small, and those of square-planar gold(III) up to 1.9 mm/s off, most of all where the measured one is near zero."}, "notes": ["Spin–orbit coupling is left out, which can move the gradients at and beside Au and Sn. In our tests it moved some heavy elements' by next to nothing, and Bi's in Bi₂Se₃ by over half.", "The line was fitted to shifts from −1.47 to +2.45 mm/s, so one outside that range may be further off."], "values": {"sites": {"Au": {"isomer_shift_mm_per_s": null, "quadrupole_splitting_mm_per_s": -0.39, "Vzz_1e21_V_per_m2": -3.67, "asymmetry": 0, "Vzz_axis": "along c"}}}, "structure": {"cell": {"a": 4.384, "c": 10.398}, "sites": [["Y", "2g", 0, 0.5, 0.2486], ["Ni", "1a", 0, 0, 0], ["Ni", "2g", 0, 0.5, 0.622], ["Au", "1b", 0.5, 0.5, 0], ["Sn", "1c", 0.5, 0.5, 0.5], ["Sn", "1d", 0, 0, 0.5], ["Sn", "2g", 0, 0.5, 0.8562]], "relaxed_in": "r²SCAN", "starting_structure": "a guess, made by putting other elements into a known structure and scaling its cell"}, "ground_state": {"method": "r²SCAN", "program": "dft", "energy_above_hull_meV_per_atom": 94, "magnetic_order": "none"}, "notes_on_the_results": {"notes": ["The parameters are for atoms at rest. Velocities are for the γ ray of 77.3 keV. The splitting has the sign of eQVzz, for the ground level's tabulated quadrupole moment Q of +547 mb (Stone, IAEA, INDC(NDS)-0833, 2021).", "At Au the isomer shift comes out as +2.64 mm/s.", "By Löwdin's projections in the DFT code, Au's d orbitals hold 9.61 electrons, and dxy + dx²−y² − (dxz + dyz)/2 − dz² is +0.02, with z along the axis of Vzz. These counts move charge from anions to cations, so they compare only between sites with like neighbours, and to about 0.03 electron. A positive imbalance makes Vzz more positive, but uneven p orbitals, which aren't counted, often outweigh it.", "The isomer shift is against a source in Pt, from the density at the nucleus by a straight line that is fitted to the measured shifts of 12 sites. It misses those by nearly a fifth of their range, so the shift isn't given as a value."]}, "run_times": {"this_property": ["r²SCAN single point with electric field gradients (10 atoms, 1,960 k-points): 3.2 min on 4 vCPUs (Intel Xeon).", "r²SCAN single point with electric field gradients on a coarser k-mesh as a check (10 atoms, 968 k-points): 1.9 min on 4 vCPUs (Intel Xeon).", "r²SCAN single point (10 atoms, 432 k-points): 74 s on 4 vCPUs (Intel Xeon).", "Together these used 25 vCPU-minutes."]}}